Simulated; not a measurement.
{"material": "amorphous SiO₂/largely crystalline HfO₂ with an oxide layer of 50% Hg and 50% Ta", "family": "dipole layers between amorphous silica and largely crystalline hafnia", "design": {"dopant": "Hg", "codopant": "Ta", "share": 50}, "added_cations_1e14_per_cm2": {"Hg": 3.63, "Ta": 3.63}, "method": "Learned potentials made this structure. NEP89 quenched the two films, and PET-MAD relaxed them, and then, with every mass set to 25 u, melted the middle of the stack at 5000 K, held it at 3200 K for 4.5 ps, cooled it to 1400 K in 9 ps and then to 100 K, and relaxed it. r²SCAN at 500 eV (PAW, Γ point, dipole correction) then relaxed it for up to 12 steps, towards 0.12 eV/Å. Atoms tagged 0 stayed where the potentials put them, and those tagged 2 moved as one body. The undoped stacks' and crystalline oxides' values were calculated beforehand in the DFT code, with the same PAW files. A threshold shift is the vacuum step of a blank, which is the same stack with a layer of HfO₂, less this stack's.", "check_against_measurements": "This method missed its check: for six elements, differences between mean shifts were 0.32 V off, where 0.25 was allowed and predicting no change gives 0.44. That supports a large change's direction, and not its size. The other quantities are unchecked. No measured shift was compared for Hg.", "limits": "There is no silicon channel, gate metal or fixed charge, and the layer was put at the interface by hand. The potentials have no explicit long-range electrostatics. PET-MAD's energies favour large dipoles more than r²SCAN's do, so it probably exaggerates differences between layers. The slab's free faces can set its gap. The melt's height is fixed by an assumed volume for each oxide, which the added thickness mostly repeats.", "note": "This is one small glass. Its step scatters from glass to glass by 0.6 to 1.2 V, depending on the layer, so only the mean of many is a prediction. A state's shares are as the DFT code divides it among the atoms, and another division would give other shares.", "zero_of_the_shifts": "The blank only adds HfO₂ to HfO₂, which should shift nothing, yet its vacuum step lies 0.26 ± 0.05 V from that of the stack with no layer, for an unknown cause. So the zero of these shifts is unsure by about that much, and those from the blank were mostly more negative than the measured ones.", "left_out_of_the_mean_because": "the gap was under 0.2 eV", "r2SCAN": {"vacuum_step_hafnia_less_silica_eV": 0.01, "slab_gap_eV": 0.039, "highest_filled_state_shares": {"O": 0.95, "Si": 0.0, "Hf": 0.05, "Ta": 0.0, "Hg": 0.0}, "lowest_empty_state_shares": {"O": 0.49, "Si": 0.01, "Hf": 0.01, "Ta": 0.0, "Hg": 0.48}, "threshold_shift_V": -1.405, "largest_force_left_eV_per_angstrom": 1.909, "dopants": {"Hg": {"effective_coordination_number": 2.39, "oxygen_bond_angstrom": 2.134, "share_of_its_oxygens_on_Si": 0.7, "share_of_its_oxygens_on_Hf": 0.5}, "Ta": {"effective_coordination_number": 4.86, "oxygen_bond_angstrom": 1.935, "share_of_its_oxygens_on_Si": 0.3, "share_of_its_oxygens_on_Hf": 0.75}}, "Si_O_Si_bridges": 41, "oxygens_on_one_Si": 14, "O_O_bonds": 0}, "structure_from_the_learned_potentials": {"cell_angstrom": [10.5, 10.5, 30.0], "elements": "O O Si O Si O O O O O Si Si O O O O O O O Si O O Si O O O O O Si O O O O Si O Si O Si O O Si O O O Si O O O Si O Si Si Si Si Si O O O O O O O O O Si Si Si Si O Si O Si O O O Hf O O O O O O O Hf Hf O O O O O Hf Hf O O O O O O Hf Hf O O Hf O Hf O O Hf Hf O Hf Hf O O Hf O Hf O O Hf O O O O O O Hf O Hf O O Hf O O O Hf O Hf Hf O O Hf Hf O O Ta Hg O O Ta Ta Hg O O O O Ta O Hg O O Hg O O O O", "tags": "1110110010000111110001001100101010111010100110110100000000110000011111112122121211122221112122111121111112211221122212222121222211221112112221121111111111111111111111", "positions_angstrom": [[0.627, 3.739, 11.874], [10.132, 4.277, 9.547], [1.174, 0.659, 9.464], [2.556, 7.418, 8.953], [8.275, 9.189, 14.206], [2.81, 2.623, 12.741], [2.048, 0.667, 8.126], [3.734, 3.728, 6.192], [1.342, 9.652, 10.044], [0.396, 8.59, 7.908], [4.088, 7.032, 8.603], [5.14, 9.681, 7.074], [4.251, 5.845, 7.515], [0.417, 1.543, 13.162], [9.043, 2.327, 10.903], [6.272, 4.33, 12.844], [0.361, 7.277, 10.283], [1.611, 1.623, 10.67], [7.866, 5.01, 7.803], [4.957, 4.532, 6.877], [5.914, 10.472, 8.275], [8.072, 0.046, 9.766], [1.022, 4.642, 8.766], [4.654, 8.32, 7.813], [3.131, 0.56, 14.305], [6.346, 8.814, 10.368], [7.579, 8.41, 8.104], [7.849, 2.363, 8.543], [6.257, 3.312, 14.146], [9.134, 9.117, 6.032], [8.675, 0.095, 13.598], [1.551, 3.405, 7.854], [4.85, 6.694, 9.961], [1.189, 8.236, 9.256], [5.42, 6.829, 14.585], [9.752, 3.799, 11.041], [0.531, 8.443, 20.692], [7.139, 3.821, 8.623], [6.886, 6.453, 11.436], [9.204, 5.132, 5.66], [5.743, 7.504, 11.061], [6.347, 9.361, 5.998], [3.873, 10.435, 6.4], [2.269, 4.92, 9.708], [3.154, 9.765, 15.265], [7.524, 7.031, 5.917], [2.384, 2.859, 15.375], [10.21, 1.086, 8.92], [2.306, 0.413, 6.542], [1.745, 9.649, 16.069], [7.704, 5.474, 6.255], [7.001, 9.549, 9.098], [0.225, 5.644, 6.048], [2.143, 3.384, 6.312], [7.676, 8.526, 6.479], [5.615, 3.677, 8.094], [6.231, 4.824, 5.848], [2.024, 1.841, 5.809], [4.813, 7.938, 12.284], [6.944, 4.164, 10.196], [0.423, 7.21, 5.592], [0.58, 5.734, 7.642], [1.295, 9.807, 5.877], [1.266, 4.502, 5.483], [0.193, 8.676, 6.317], [4.165, 7.302, 13.64], [7.169, 4.887, 11.626], [8.779, 1.479, 9.537], [8.776, 4.776, 11.875], [3.282, 2.17, 14.245], [4.396, 9.86, 16.263], [1.359, 2.294, 12.135], [9.288, 6.918, 22.682], [3.944, 3.073, 20.501], [7.539, 9.671, 24.455], [5.791, 8.382, 24.076], [3.923, 8.433, 20.64], [2.293, 4.398, 22.492], [2.87, 5.356, 18.633], [4.043, 1.988, 24.514], [7.468, 2.327, 14.002], [9.95, 0.871, 16.04], [4.114, 5.623, 20.784], [9.295, 3.14, 24.08], [0.54, 0.554, 22.981], [5.797, 4.39, 22.495], [0.544, 1.988, 24.509], [9.409, 3.826, 15.094], [8.406, 3.343, 17.584], [7.301, 5.53, 20.689], [9.289, 8.383, 24.074], [9.399, 9.723, 20.375], [4.036, 9.673, 24.45], [7.54, 7.231, 24.502], [4.119, 0.384, 20.913], [10.483, 7.934, 17.541], [6.213, 2.552, 19.414], [2.465, 0.325, 18.844], [7.54, 5.799, 22.976], [2.231, 9.508, 20.333], [7.541, 10.473, 20.808], [9.856, 10.348, 18.425], [5.723, 9.521, 20.409], [0.808, 5.578, 20.739], [0.262, 6.98, 19.308], [4.038, 7.233, 24.502], [4.04, 4.428, 24.447], [2.384, 4.365, 20.315], [9.369, 1.802, 14.408], [0.536, 9.674, 24.446], [4.039, 5.802, 22.976], [2.527, 4.012, 16.997], [5.934, 5.067, 18.377], [7.545, 1.986, 24.517], [4.041, 0.554, 22.988], [0.542, 4.429, 24.443], [4.034, 7.02, 19.164], [5.794, 9.641, 22.497], [2.291, 6.921, 22.678], [5.795, 3.137, 24.082], [2.293, 1.669, 22.693], [7.659, 6.075, 16.656], [5.79, 6.915, 22.685], [6.0, 7.654, 19.776], [2.288, 9.644, 22.492], [9.293, 4.394, 22.492], [2.294, 3.14, 24.078], [5.794, 1.666, 22.7], [4.006, 1.527, 19.15], [5.046, 7.385, 17.356], [9.291, 1.669, 22.696], [7.542, 0.552, 22.989], [7.376, 8.698, 17.82], [6.323, 4.081, 15.623], [8.877, 7.85, 19.836], [2.29, 8.385, 24.071], [6.935, 9.271, 15.145], [5.782, 4.288, 20.344], [0.54, 5.804, 22.97], [7.545, 4.427, 24.45], [9.285, 9.644, 22.495], [7.55, 6.73, 18.782], [6.401, 2.876, 17.463], [0.541, 7.233, 24.498], [0.52, 0.432, 20.886], [9.239, 4.74, 16.714], [9.523, 7.79, 11.676], [2.222, 7.873, 18.953], [9.32, 5.684, 18.577], [6.227, 9.788, 16.857], [5.606, 5.971, 16.241], [0.344, 1.657, 18.564], [3.932, 5.189, 16.187], [1.845, 3.025, 18.817], [4.843, 2.55, 14.24], [4.294, 2.711, 17.498], [10.456, 9.541, 16.61], [5.33, 10.438, 18.66], [5.064, 1.23, 11.126], [8.139, 8.055, 13.062], [6.827, 1.062, 16.79], [2.622, 5.535, 11.548], [0.642, 4.747, 16.925], [3.225, 6.033, 13.346], [9.509, 8.743, 15.216], [3.295, 8.45, 14.342]]}, "structure_after_r2SCAN": {"cell_angstrom": [10.5, 10.5, 30.0], "elements": "O O Si O Si O O O O O Si Si O O O O O O O Si O O Si O O O O O Si O O O O Si O Si O Si O O Si O O O Si O O O Si O Si Si Si Si Si O O O O O O O O O Si Si Si Si O Si O Si O O O Hf O O O O O O O Hf Hf O O O O O Hf Hf O O O O O O Hf Hf O O Hf O Hf O O Hf Hf O Hf Hf O O Hf O Hf O O Hf O O O O O O Hf O Hf O O Hf O O O Hf O Hf Hf O O Hf Hf O O Ta Hg O O Ta Ta Hg O O O O Ta O Hg O O Hg O O O O", "tags": "1110110010000111110001001100101010111010100110110100000000110000011111112122121211122221112122111121111112211221122212222121222211221112112221121111111111111111111111", "positions_angstrom": [[0.715, 3.626, 11.952], [10.176, 4.21, 9.581], [1.174, 0.644, 9.456], [2.556, 7.418, 8.953], [8.614, 8.821, 14.349], [2.959, 2.454, 12.774], [2.048, 0.667, 8.126], [3.734, 3.728, 6.192], [1.315, 9.642, 10.055], [0.396, 8.59, 7.908], [4.088, 7.032, 8.603], [5.14, 9.681, 7.074], [4.251, 5.845, 7.515], [0.597, 1.394, 13.186], [9.083, 2.288, 10.915], [6.42, 4.376, 12.816], [0.381, 7.196, 10.202], [1.644, 1.608, 10.647], [7.866, 5.01, 7.803], [4.957, 4.532, 6.877], [5.914, 10.472, 8.275], [8.049, 0.064, 9.799], [1.022, 4.642, 8.766], [4.654, 8.32, 7.813], [3.601, 0.293, 14.191], [6.343, 8.86, 10.412], [7.579, 8.41, 8.104], [7.849, 2.363, 8.543], [6.56, 3.234, 14.004], [9.134, 9.117, 6.032], [8.902, -0.238, 13.737], [1.551, 3.405, 7.854], [4.863, 6.725, 9.972], [1.189, 8.236, 9.256], [5.787, 6.523, 14.596], [9.86, 3.728, 11.085], [1.224, 8.218, 20.686], [7.139, 3.821, 8.623], [7.045, 6.471, 11.287], [9.204, 5.132, 5.66], [5.819, 7.473, 11.047], [6.347, 9.361, 5.998], [3.873, 10.435, 6.4], [2.256, 4.922, 9.735], [3.561, 9.606, 15.334], [7.524, 7.031, 5.917], [2.889, 2.542, 15.465], [10.204, 1.072, 8.904], [2.306, 0.413, 6.542], [2.156, 9.668, 16.145], [7.704, 5.474, 6.255], [7.001, 9.549, 9.098], [0.225, 5.644, 6.048], [2.143, 3.384, 6.312], [7.676, 8.526, 6.479], [5.615, 3.677, 8.094], [6.231, 4.824, 5.848], [2.024, 1.841, 5.809], [5.041, 7.826, 12.403], [6.991, 4.127, 10.207], [0.423, 7.21, 5.592], [0.58, 5.734, 7.642], [1.295, 9.807, 5.877], [1.266, 4.502, 5.483], [0.193, 8.676, 6.317], [4.477, 7.061, 13.756], [7.302, 4.909, 11.58], [8.789, 1.484, 9.528], [8.9, 4.777, 11.847], [3.607, 1.922, 14.185], [4.821, 9.795, 16.294], [1.499, 2.194, 12.157], [9.98, 6.7, 22.706], [4.605, 2.877, 20.523], [8.231, 9.452, 24.48], [6.483, 8.163, 24.1], [4.637, 8.174, 20.64], [2.985, 4.18, 22.516], [3.334, 5.195, 18.663], [4.734, 1.77, 24.538], [7.74, 2.222, 13.558], [10.311, 0.662, 15.981], [4.763, 5.412, 20.787], [9.987, 2.921, 24.104], [1.232, 0.336, 23.006], [6.488, 4.171, 22.519], [1.236, 1.77, 24.533], [9.653, 3.566, 15.024], [8.866, 3.126, 17.599], [7.98, 5.297, 20.606], [9.981, 8.164, 24.098], [10.079, 9.482, 20.42], [4.728, 9.454, 24.474], [8.232, 7.012, 24.526], [4.813, 0.163, 20.93], [11.206, 7.809, 17.576], [6.796, 2.378, 19.291], [3.125, 0.117, 18.906], [8.232, 5.581, 23.0], [2.93, 9.273, 20.371], [8.222, 10.256, 20.825], [10.38, 10.211, 18.447], [6.402, 9.32, 20.455], [1.445, 5.376, 20.777], [1.016, 6.775, 19.28], [4.73, 7.014, 24.526], [4.732, 4.209, 24.472], [3.023, 4.185, 20.375], [9.58, 1.56, 14.421], [1.228, 9.455, 24.47], [4.731, 5.583, 23.0], [3.107, 3.738, 17.07], [6.326, 5.069, 18.437], [8.236, 1.768, 24.541], [4.733, 0.336, 23.012], [1.234, 4.21, 24.467], [4.72, 6.788, 19.15], [6.486, 9.422, 22.521], [2.983, 6.702, 22.702], [6.487, 2.918, 24.106], [2.985, 1.45, 22.718], [8.159, 5.774, 16.666], [6.482, 6.696, 22.71], [6.707, 7.493, 19.717], [2.98, 9.426, 22.516], [9.985, 4.175, 22.516], [2.985, 2.922, 24.102], [6.486, 1.447, 22.725], [4.642, 1.333, 19.204], [5.629, 7.393, 17.26], [9.983, 1.45, 22.72], [8.234, 0.333, 23.013], [8.002, 8.451, 17.742], [6.741, 3.828, 15.531], [9.58, 7.626, 19.795], [2.981, 8.166, 24.095], [7.2, 8.888, 15.17], [6.409, 4.097, 20.323], [1.232, 5.585, 22.994], [8.237, 4.208, 24.474], [9.976, 9.425, 22.52], [8.238, 6.481, 18.811], [6.912, 2.531, 17.321], [1.233, 7.014, 24.522], [1.196, 0.203, 20.897], [9.754, 4.454, 16.716], [9.748, 7.639, 11.748], [2.931, 7.684, 18.963], [10.038, 5.493, 18.441], [6.65, 9.485, 16.934], [6.113, 5.799, 16.312], [1.019, 1.412, 18.672], [4.455, 5.01, 16.313], [2.464, 2.816, 18.911], [5.183, 2.364, 14.03], [4.84, 2.49, 17.492], [10.867, 9.388, 16.649], [5.996, 10.242, 18.681], [6.67, 0.234, 12.851], [8.466, 7.685, 13.222], [7.294, 0.782, 16.568], [2.722, 5.512, 11.558], [1.165, 4.306, 16.771], [3.532, 5.82, 13.349], [9.84, 8.468, 15.359], [3.637, 8.155, 14.591]]}, "run_times": ["melt and quench of 2 cells with the learned potential PET-MAD, 64 runs (166 atoms): 2,967 to 5,848 s each on 4 vCPUs (AMD EPYC, Intel Xeon).", "r²SCAN relaxation, 120 runs (166 atoms): 178 to 1,209 s each on 16 vCPUs (AMD EPYC, Intel Xeon).", "HSE06 single point, 3 runs (166 atoms): 631 to 930 s each on 16 vCPUs (AMD EPYC, Intel Xeon)."]}